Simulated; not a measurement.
{"property": "segregation of a dopant, solute or vacancy to a planar fault", "host": "Cu", "host_structure": "fcc", "fault": "coherent twin boundary on (1 1 1)", "guest": "Pd on a site of Cu", "series": ["Guests on sites of Cu at the coherent twin boundary on (1 1 1) in fcc Cu"], "definition": "A segregation energy is that of the cell with the guest at a site, less that with it at the reference, 8.3 Å from the fault's middle. A negative one means that the fault binds the guest.", "method": "r²SCAN, with plane waves and PAW, in a fixed periodic cell of 192 sites, in which the faults lie 17 Å apart and the guest 8.8 Å from its images. The learned potential PET-MAD, which knows no charge, relaxed 15 starts, with the guest or its neighbours pushed off each site. r²SCAN relaxed every atom, from each ideal site, keeping each start's symmetry. The plane waves faded out smoothly about a cutoff of 450 eV, with Gaussian smearing of 0.2 eV, and energies are taken to zero width. It was relaxed on 4×4×1 k-points, and its energy is on 7×7×2. The DFT code's search for lower electronic states ran on each final structure, on the coarser mesh, and included magnetic ones. PBEsol and RPBE repeated the main sites as single points on r²SCAN's structures, at 360 and 360 eV. The structures were scaled by 0.997 for PBEsol and 1.027 for RPBE, which brings the pure host to that functional's own volume. There is no spin–orbit coupling, and no vibration or temperature. Neighbours are listed out to 3.08 Å, or to 1.22 times the nearest one's distance if that is more.", "known_errors": "No segregation energy has been checked directly. The changes that they imply in an intrinsic fault's energy missed their check against four measured alloys of Cu and Ag, with 5 to 10% of solute: all fell, as measured, but the median error was 75% (8 mJ/m²), and the three of Cu fell too far. Wider or longer cells, or denser k-meshes, moved the energies of ten substitutional solutes in nonmagnetic elemental metals by 0.005 eV (5%) on average, and at most by 0.02. Larger cells weren't tried in compounds. A search with three times the starts and no symmetry changed one of 13 cases drawn at random, none of them an interstitial, by over 0.01 eV. That was Ni in TiN, by 0.06, which can leave its site in several directions. A metal's expansion is an estimate, corrected by the finer mesh's stress and a guessed stiffness, and can differ by 0.05 Å from its relaxed structure's.", "segregation_energy_on_the_site_nearest_the_fault's_middle_eV": {"r2SCAN": 0.001, "PBEsol": 0.002, "RPBE": 0.004}, "agreement": "Every method is within 0.01 of zero.", "lowest_site_near_the_fault": {"height_ang": -4.13, "segregation_energy_eV": {"r2SCAN": -0.001, "PBEsol": -0.001, "RPBE": 0.0}}, "sites": [{"height_ang": 0.0, "segregation_energy_eV": {"r2SCAN": 0.001, "PBEsol": 0.002, "RPBE": 0.004}, "r2SCAN": {"without_the_guest": {"stacking": "hexagonal", "neighbours_ang": "12 Cu at 2.530", "bader_charge_e": 0.0}, "neighbours_ang": "6 Cu at 2.568, 6 Cu at 2.581", "move_off_the_site_ang": 0.0, "bader_charge_e": -0.41, "segregation_on_the_coarser_mesh_eV": -0.006}}, {"height_ang": -2.07, "segregation_energy_eV": {"r2SCAN": 0.004, "PBEsol": 0.005, "RPBE": 0.004}, "r2SCAN": {"without_the_guest": {"stacking": "cubic", "neighbours_ang": "9 Cu at 2.528, 3 Cu at 2.532", "bader_charge_e": 0.0}, "neighbours_ang": "6 Cu at 2.566, 3 Cu at 2.573, 3 Cu at 2.580", "move_off_the_site_ang": 0.01, "bader_charge_e": -0.41, "segregation_on_the_coarser_mesh_eV": -0.001}}, {"height_ang": -4.13, "segregation_energy_eV": {"r2SCAN": -0.001, "PBEsol": -0.001, "RPBE": 0.0}, "r2SCAN": {"without_the_guest": {"stacking": "cubic", "neighbours_ang": "12 Cu at 2.528", "bader_charge_e": 0.0}, "neighbours_ang": "6 Cu at 2.567, 6 Cu at 2.575", "move_off_the_site_ang": 0.0, "bader_charge_e": -0.41, "segregation_on_the_coarser_mesh_eV": 0.0}}, {"height_ang": -6.2, "segregation_energy_eV": {"r2SCAN": 0.0}, "r2SCAN": {"without_the_guest": {"stacking": "cubic", "neighbours_ang": "12 Cu at 2.528", "bader_charge_e": 0.0}, "neighbours_ang": "6 Cu at 2.567, 6 Cu at 2.576", "move_off_the_site_ang": 0.0, "bader_charge_e": -0.41, "segregation_on_the_coarser_mesh_eV": 0.001}}, {"height_ang": -8.26, "role": "the reference", "stands_at_eV": 0.0, "r2SCAN": {"without_the_guest": {"stacking": "cubic", "neighbours_ang": "12 Cu at 2.528", "bader_charge_e": 0.0}, "neighbours_ang": "6 Cu at 2.567, 6 Cu at 2.575", "move_off_the_site_ang": 0.0, "bader_charge_e": -0.41}}], "change_in_the_fault's_energy_for_each_percent_of_those_sites_mJ_per_m2": {"about": "It's an estimate for dilute guests spread at random, with no segregation. One part sums the energies on the 5 atomic planes of Cu nearest the fault, and is uncertain by about 0.7, from the reference alone. The other is from the fault's own stress, as each per cent changes the lattice by +0.119%, taken as alike along all axes.", "r2SCAN": 0.4, "its_parts": {"from_the_sites": 0.2, "from_the_lattice": 0.2}}, "relaxation_volume_at_the_reference_from_the_cell's_pressure_r2SCAN_ang3": 4.1, "clean_fault_r2SCAN": {"energy_mJ_per_m2": 24.3, "expansion_along_the_normal_ang": 0.01, "volume_for_each_site_ang3": 11.43}, "perfect_crystal_r2SCAN": {"space_group": "Fm-3m (225)", "unstrained_cell_to_which_the_indices_refer": {"a_ang": 3.576, "b_ang": 3.576, "c_ang": 3.576, "alpha": 90.0, "beta": 90.0, "gamma": 90.0}, "bulk_modulus_at_fixed_shape_and_sites_GPa": 162}, "structures_r2SCAN": {"about": "The atoms are those nearest the guest, in Å from it, with z along the fault's normal.", "cell_ang": [[7.585, -4.379, 0.0], [0.0, 8.759, 0.0], [0.0, 0.0, 33.043]], "at_a_height_of_0.0_ang": ["Pd 0.000 0.000 0.000", "Cu 1.291 2.220 0.000", "Cu 2.568 0.008 0.000", "Cu -1.277 -2.228 0.000", "Cu 1.277 -2.228 0.000", "Cu -2.568 0.008 0.000", "Cu -1.291 2.220 0.000", "Cu -1.284 0.741 -2.113", "Cu -1.284 0.741 2.113", "Cu 0.000 -1.483 -2.113", "Cu 0.000 -1.483 2.113", "Cu 1.284 0.741 -2.113", "Cu 1.284 0.741 2.113", "Cu -2.521 -1.455 -2.072", "Cu -2.521 -1.455 2.072", "Cu 2.521 -1.455 -2.072", "Cu 2.521 -1.455 2.072", "Cu 0.000 2.911 -2.072", "Cu 0.000 2.911 2.072", "Cu -3.783 -2.184 0.000", "Cu 0.000 4.368 0.000", "Cu 3.783 -2.184 0.000", "Cu -2.537 2.923 -2.078", "Cu -2.537 2.923 2.078", "Cu 1.263 -3.659 -2.078", "Cu 1.263 -3.659 2.078", "Cu -1.265 -0.731 -4.154", "Cu -1.265 -0.731 4.154", "Cu 0.000 1.461 -4.154", "Cu 0.000 1.461 4.154"], "at_the_reference": ["Pd 0.000 0.000 0.000", "Cu 1.283 2.223 0.000", "Cu 2.567 0.000 0.000", "Cu -1.283 -2.223 0.000", "Cu 1.283 -2.223 0.000", "Cu -2.567 0.000 0.000", "Cu -1.283 2.223 0.000", "Cu 1.285 0.742 -2.105", "Cu -1.285 -0.742 2.105", "Cu 1.285 -0.742 2.105", "Cu 0.000 -1.484 -2.105", "Cu 0.000 1.484 2.105", "Cu -1.285 0.742 -2.105", "Cu 2.524 1.457 2.069", "Cu -2.524 -1.457 -2.069", "Cu 0.000 -2.915 2.069", "Cu 2.524 -1.457 -2.069", "Cu -2.524 1.457 2.069", "Cu 0.000 2.915 -2.069", "Cu 3.793 2.190 0.000", "Cu 0.000 4.379 0.000", "Cu 3.793 -2.190 0.000", "Cu 2.536 -2.924 2.074", "Cu 1.264 -3.658 -2.074", "Cu -1.264 3.658 2.074", "Cu -2.536 2.924 -2.074", "Cu 1.265 0.731 4.147", "Cu -1.265 -0.731 -4.147", "Cu 0.000 -1.461 4.147", "Cu 1.265 -0.731 -4.147"]}, "run_times": ["r²SCAN relaxation of the perfect crystal, in the DFT code (1 atoms): 12 s on 8 vCPUs (AMD EPYC).", "r²SCAN relaxation of a fault, with single points of it and of the perfect crystal, in the DFT code, in which at least one calculation stopped for want of memory (16 atoms): 551 s on 16 vCPUs (AMD EPYC).", "a search of a guest's sites and forms on the learned potential PET-MAD (192 atoms): 57 s on 16 vCPUs (Intel Xeon).", "r²SCAN runs of the wide cell without a guest, in the DFT code, 2 runs (192 atoms): 84 to 359 s each on 16 vCPUs (AMD EPYC).", "r²SCAN relaxation and single point of a guest at one site, in the DFT code, 5 runs (192 atoms): 1,465 to 2,196 s each on 16 vCPUs (AMD EPYC).", "PBEsol search for the perfect crystal's volume, in the DFT code (1 atoms): 4 s on 8 vCPUs (AMD EPYC).", "PBEsol single points on r²SCAN's structures, in the DFT code, 4 runs (192 atoms): 450 to 865 s each on 16 vCPUs (AMD EPYC).", "RPBE search for the perfect crystal's volume, in the DFT code (1 atoms): 6 s on 8 vCPUs (AMD EPYC).", "RPBE single points on r²SCAN's structures, in the DFT code, 4 runs (192 atoms): 349 to 631 s each on 16 vCPUs (AMD EPYC)."]}